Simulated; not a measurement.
{"formula": "CoMnP2O7", "space_group": "P1", "property": "spontaneous polarisation and its reversal", "method": {"name": "r²SCAN+U (U = 2.3 eV on Co and 1.7 eV on Mn), with a search for a non-polar structure from which the Berry phase could be followed, at 0 K", "program": "The DFT code, with our own scripts for that search", "known_error": "The error of these figures isn't known, since our tests against measurement counted no such run."}, "notes": ["Of four far references that were found, DFT was given only the nearest two.", "References were sought only in the cell of the crystal's magnetic order. An antipolar order that needs a larger cell wasn't tried, and could lie far lower, even below the crystal.", "The search can miss a real ferroelectric, as in our tests it did NaNO₂, which reverses by turning its groups.", "The remaining notes are on the crystal's structure and ground state.", "In our tests on oxides, the gap in r²SCAN with a U missed measured ones by 0.5 eV on average, and was about as often too wide as too narrow.", "r²SCAN+U can choose the wrong magnetic order, or give one to a crystal that really has none.", "With a U, an order of the d orbitals can distort a crystal far more than it really does."], "caution": "Some of these results are doubtful; see the notes after them.", "values": {"spontaneous_polarisation_μC_per_cm2": null, "switching_barrier_upper_bound_meV_per_atom": null, "polar_well_depth_upper_bound_meV_per_atom": null, "ideal_switching_field_upper_bound_MV_per_cm": null}, "structure": {"cell": {"a": 4.523, "b": 5.331, "c": 5.371, "alpha": 104.15, "beta": 97.62, "gamma": 97.77}, "sites": [["Co", "1a", 0, 0, 0], ["Mn", "1a", 0.0083, 0.3798, 0.6178], ["P", "1a", 0.411, 0.9018, 0.5361], ["P", "1a", 0.5932, 0.4679, 0.1055], ["O", "1a", 0.2167, 0.7808, 0.7037], ["O", "1a", 0.2377, 0.0511, 0.3769], ["O", "1a", 0.2931, 0.315, 0.9415], ["O", "1a", 0.4991, 0.6512, 0.3523], ["O", "1a", 0.7135, 0.0638, 0.6866], ["O", "1a", 0.7689, 0.6305, 0.96], ["O", "1a", 0.7861, 0.2983, 0.2243]], "relaxed_in": "r²SCAN+U (U = 2.3 eV on Co and 1.7 eV on Mn)", "starting_structure": "a calculated one from the Open Quantum Materials Database"}, "ground_state": {"method": "r²SCAN+U", "program": "dft", "energy_above_hull_meV_per_atom": 2, "magnetic_order": "antiferromagnetic"}, "notes_on_the_results": {"notes": ["Those differ slightly, which adds to the error of any difference between the runs, and can by itself fail a check.", "This run failed a check, so its figures are only in these notes, as calculated, and aren't given as values. The non-polar structure that was found is so distant that, without a firm path to it, it says little of the polar well.", "No polarisation or barrier is given. The reference is a non-polar structure halfway to the reversed crystal, but a point on the way to it couldn't be calculated. Each atom is taken straight to a nearby place of its kind in the reversed copy, so routes on which a group turns far, and most on which layers slide, aren't tried.", "Relaxed with its symmetry held, the reference has space group P-1, and came out 118 meV per atom above the crystal.", "With its own axes and origin, it has a = 4.689 Å, b = 5.011 Å, c = 6.175 Å, alpha = 80.22°, beta = 81.04° and gamma = 66.34°, with Co at 1a (0, 0, 0), Mn at 1b (0, 0, 0.5), P at 2i (0.3352, 0.3971, 0.7312), O at 1h (0.5, 0.5, 0.5), O at 2i (0.0755, 0.6867, 0.7886), O at 2i (0.1975, 0.1869, 0.6831) and O at 2i (0.4106, 0.7526, 0.1205).", "This reference did relax, but we give no depth for the polar well where a calculation on its route failed or is in doubt.", "The search found only far references, which take a large shear, or a shift of over 1.2 Å for some atom or 0.56 Å as a root mean square. A real crystal may well not switch by so long a route.", "With a U this crystal's electrons have several states, which weren't searched again in the reference. That could therefore lie lower, so its energy, the well's depth and the field aren't given as values. Where a reference slides back into the crystal, it is relaxed again from a symmetric filling of the orbitals, which can leave it tens of meV per atom too high.", "The remaining notes are on the crystal's structure and ground state.", "The crystal's structure is within 0.1 Å of space group C2.", "The crystal's relaxation began in space group C2 with 11 atoms in the primitive cell, and didn't keep that symmetry."]}, "run_times": {"this_property": ["The learned potential PET-OMat, screening of polarisation-switching paths (22 atoms, 4 paths): 44 s on 4 vCPUs (Intel Xeon).", "r²SCAN+U relaxation, 8 runs (22 atoms, spin-polarised): from 12 s (48 k-points, 2 steps) to 2.3 min (48 k-points, 29 steps) on 16 vCPUs (AMD EPYC), summing to 6.6 min.", "r²SCAN+U single point (22 atoms, 144 k-points, spin-polarised): 35 s on 16 vCPUs (AMD EPYC).", "r²SCAN+U single point with band energies, 2 runs (22 atoms, 144 k-points, spin-polarised): 48 s (bands at 29 k-points) and 58 s (bands at 146 k-points) on 16 vCPUs (AMD EPYC).", "r²SCAN+U single point with Berry-phase polarisation, 6 runs (22 atoms, 100 k-points, spin-polarised): 26 to 36 s each on 16 vCPUs (AMD EPYC), summing to 2.9 min.", "r²SCAN+U single point with Berry-phase polarisation (22 atoms, 100 k-points, spin-polarised): 4.7 min on 16 vCPUs (Intel Xeon).", "r²SCAN+U single point with Berry-phase polarisation, with its SCF unconverged, 2 runs (22 atoms, 100 k-points, spin-polarised): 4.5 to 11 min each on 16 vCPUs (AMD EPYC).", "Together these used 8.5 vCPU-hours."]}}